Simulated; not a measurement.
{"formula": "Ba2ZrS4", "space_group": "I4/mmm", "property": "the gap in a hybrid made for molecules, with unscreened exchange at long range", "method": {"name": "a long-range corrected hybrid, starting from the crystal as relaxed in r²SCAN+rVV10", "program": "dft", "settings": {"hybrid": "LC-wPBE"}, "run_in": "LC-ωPBE", "as_run": ["The DFT code calculated the crystal as relaxed in r²SCAN+rVV10, with no atom moved, in LC-ωPBE, which has no exact exchange at short range and 100% at long range, on PBE."], "in_general": "CAM-B3LYP (Yanai et al., 2004) and LC-ωPBE (Vydrov and Scuseria, 2006) lack a crystal's screening. Spin–orbit coupling and zero-point motion are left out. Allowing for those, in our tests CAM-B3LYP's gaps were 1 to 3 eV too wide in semiconductors and main-group oxides, and LC-ωPBE's 4 to 5, reaching 5 and 7 with partly filled d shells. CAM-B3LYP was within about 1 eV in alkali halides and alkaline-earth fluorides. The DFT code gives the levels and the moments. Our own scripts find the band edges, taking levels between the k-mesh's points from a like hybrid of shorter range."}, "notes": ["The DFT code calculated the crystal as relaxed in r²SCAN+rVV10, with no atom moved, in LC-ωPBE, which has no exact exchange at short range and 100% at long range, on PBE."], "structure": {"cell": {"a": 4.959, "c": 15.761}, "sites": [["Ba", "4e", 0, 0, 0.3582], ["Zr", "2a", 0, 0, 0], ["S", "4c", 0, 0.5, 0], ["S", "4e", 0, 0, 0.1636]], "relaxed_in": "r²SCAN+rVV10", "starting_structure": "a calculated one from the Materials Project"}, "values": {"band_gap_by_LC-ωPBE_in_eV": 5.98}, "notes_on_the_results": {"notes": ["Band gap (LC-ωPBE): 5.98 eV, indirect, from the zone-boundary point k = (0.5, 0.5, 0) to Γ. The least direct gap is 6.08 eV, at Γ. r²SCAN+rVV10's own gap is 0.89 eV, and its least direct gap is 1.04 eV. Here k is in the reciprocal axes of the conventional cell."]}, "run_times": {"this_calculation": ["LC-ωPBE single point (7 atoms, 72 k-points): 14 s on 16 vCPUs (AMD EPYC).", "The DFT code, double-range-separated hybrid single point with band energies (7 atoms, 72 k-points, bands at 2 k-points): 34 s on 16 vCPUs (Intel Xeon).", "Together these used 13 vCPU-minutes."]}}